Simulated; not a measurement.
{"formula": "AmI2·2H2O", "space_group": "C2/c", "property": "refractive index and optical absorption", "method": {"name": "r²SCAN by independent particles, moved to HSE06's gap, without excitons, local fields, phonons or spin–orbit coupling", "program": "dft", "known_error": "In our test on PbTe, whose gap spin–orbit coupling nearly closes, this method falsely made it a solar cell of 28% efficiency."}, "notes": ["The onsets share the error of HSE06's gap. We have no test on such magnets, and in our tests on four magnetic dioxides of actinides HSE06 missed the measured gap by 0.3 eV on average.", "The remaining notes are on the crystal's structure and ground state.", "Nearly all the compounds of Am from which the hull is built are copies of like elements' compounds, so a missing competing phase is likelier than usual.", "A partly filled 5f shell has several states in r²SCAN, and a calculation can end in one that is up to 0.1 eV per atom above the lowest, with another gap and another ranking of the magnetic orders. In our tests against measurement, r²SCAN bound trivalent americium too weakly, by about 0.8 eV for each Am atom, and tetravalent by 0.4. So it can make americium divalent where it really isn't.", "The ground state's moments on americium are the spins alone, without the orbital moments that spin–orbit coupling brings. In trivalent americium, the usual kind, the orbital moment cancels the spin, so americium may really have no moment.", "r²SCAN puts the filled 5f levels of americium too high and the empty ones too low, so the real gap may be much wider than r²SCAN's, as it was by 1.5 to 2 eV in our tests of three dioxides.", "With spin–orbit coupling a gap in r²SCAN is usually too narrow, so it needn't be nearer the real one than the gap without.", "r²SCAN can choose the wrong magnetic order, or give one to a crystal that really has none."], "caution": "Some of these results are doubtful; see the notes after them.", "values": {"refractive_index_at_long_wavelengths": 1.96, "electronic_permittivity": 3.82, "refractive_index_at_589_nm": 2.03, "refractive_index_at_589_nm_by_polarisation": {"perpendicular to the ab plane": 1.93, "along b": 2.05, "along a": 2.1}, "birefringence_at_long_wavelengths": 0.149, "birefringence_at_589_nm": 0.176, "abbe_number": null, "onset_of_direct_absorption_at_1_per_μm_eV": 3.15, "onset_above_band_gap_eV": 0.69, "onset_of_direct_absorption_at_10_per_μm_eV": 3.35, "direct_absorption_at_589_nm_per_μm": 0, "efficiency_of_an_ideal_solar_cell_0.5_μm_thick_by_direct_absorption_percent": 3.3}, "structure": {"cell": {"a": 10.215, "b": 7.478, "c": 8.452, "beta": 98.85}, "sites": [["Am", "4e", 0, 0.0981, 0.25], ["O", "8f", 0.0155, 0.1957, 0.9444], ["H", "8f", 0.0641, 0.2647, 0.5939], ["H", "8f", 0.0877, 0.2793, 0.9341], ["I", "8f", 0.2009, 0.4578, 0.3159]], "relaxed_in": "r²SCAN", "starting_structure": "a guess, made by putting other elements into another crystal's structure, with its cell estimated from like compounds, by learned potentials and a fit to DFT's volumes"}, "ground_state": {"method": "r²SCAN", "program": "dft", "energy_above_hull_meV_per_atom": 17, "magnetic_order": "ferromagnetic", "kind_of_order_is_decided_in_this_method": false}, "notes_on_the_results": {"notes": ["Spin–orbit coupling takes much of r²SCAN's gap, so this spectrum, which lacks it, may be far from the real one.", "Every transition is moved up by 1.26 eV, which makes the least direct gap 2.49 eV, as in HSE06. The band gap in HSE06 is 2.46 eV, and without phonons nothing is absorbed between the two.", "The transition across r²SCAN's least direct gap, at Γ, is weak: its Kane energy 2|p|²/m is 0.02 eV, as a mean over polarisations. That is summed over the 2 transitions within about 0.03 eV of the lowest. The first transition at that point whose mean Kane energy is 1 eV or more lies 2.58 eV higher.", "Direct absorption that is under 1 per μm, but can still matter in a thick piece, begins at the least direct gap of 2.49 eV.", "The polarisations' onsets lie close together: their spread, from where one reaches 1 per μm to where all do, is 0.03 eV.", "Up to 9 eV, the mean ε₂, smoothed by 0.1 eV, has peaks of 1.7 at 3.9 eV and 7.0 at 8.1 eV.", "The mean index rises by 0.0702 from 656 to 486 nm, for an Abbe number of 14.7, which doesn't count, since the crystal absorbs at or near those wavelengths.", "Sunlight (AM1.5G) offers 6.7 mA/cm² above the band gap of 2.46 eV, of which a film 500 nm thick on a mirror, with no reflection at its front, absorbs 1.7. With only the radiative loss of a perfect absorber with that gap, a film's efficiency would be 3.3%. That is as uncertain as the absorption near the edge.", "The shift exceeds the gap that it corrects, so the strength of the absorption near the edge is uncertain. Where that absorption is strong, the index is uncertain too, even at long wavelengths. In a magnet one shift for all transitions is crude, and those within an ion's own shell, which colour many such crystals, are missing. If p, d or f levels of Am and I form a band edge, spin–orbit coupling mixes them, which can brighten a weak or forbidden transition, though not one that parity forbids. r²SCAN misplaces the f levels of Am, so the transitions from or to them are unreliable.", "Spin–orbit coupling, which is left out, narrows the band gap by an estimated 0.59 eV, and may move the onsets by as much. The absorption at 589 nm could then be much stronger. A solar cell's efficiency could be far from this one.", "The remaining notes are on the crystal's structure and ground state.", "The magnetic order is undecided, since the lowest states are too close to rank with confidence.", "The gap depends on the order: in r²SCAN and on the same k-points, another state, with opposed spins and no net moment, has a gap that is 0.21 eV wider."]}, "run_times": {"this_property": ["HSE06 single point with band energies (18 atoms, 30 k-points, bands at 4 k-points, spin-polarised): 5.5 min on 16 vCPUs (Intel Xeon).", "PBEsol+U single point (18 atoms, 9 k-points, spin-polarised): 31 s on 4 vCPUs (Intel Xeon).", "HSE06 single point (18 atoms, 30 k-points, spin-polarised): 3.8 min on 16 vCPUs (Intel Xeon).", "r²SCAN single point with independent-particle optics, 2 runs (18 atoms, 128 k-points, spin-polarised): 32 s (1 k-point for the optics, 49 empty bands) and 11 min (88 empty bands, k·p interpolation between the k-points) on 16 vCPUs.", "Together these used 5.7 vCPU-hours."]}}